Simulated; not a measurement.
{"formula": "CuMgVO4", "space_group": "Cmcm", "property": "point defect", "of": {"defect": "Fe on Mg's site"}, "method": {"name": "r²SCAN supercell at one k-point, searched from several starting structures in PBEsol, relaxed in VASP, given its energies by single points in our DFT code, corrected for its size, and set against HSE06's band edges", "program": "VASP 6.6.1 for the supercells' structures, with our DFT code for their energies, our DFT code for the band edges and the permittivity, and pydefect 0.10.1 for the correction", "known_error": "Twenty-nine levels of Ti to Cu, nearly all in tetrahedral semiconductors, were 0.2 eV from measured ones on average, but both in gaps of over 3.5 eV were 0.8 too high; formation energies were 0.5 eV off for Schottky and Frenkel pairs, nearly all in halides, and a like calculation of neutral oxygen vacancies was 0.8 eV off. All those tests but the oxygen vacancies' had VASP's energies for the supercells, and not our DFT code's. The cells weren't relaxed again in our DFT code, which would usually change the energies only slightly. A capture's relaxation and emission peak are more sensitive to that."}, "notes": ["Charges from +2 to −2 were calculated, in a supercell of 84 atoms whose images lie 9.6 Å apart. There, at one mean-value k-point, away from Γ, VASP relaxed 25 defect structures with PBEsol, and then, with r²SCAN, the best at each charge that the defect held. A relaxation stops, often at its first step in the second functional, once it is predicted to gain under 4 meV more in the first or 8 meV in the second, and that gain is counted. One that runs out of steps may have up to 50 meV left. The size correction (after Kumagai and Oba) uses a static permittivity of 9.6 to 16.5 by axis.", "Where Fe has a partly filled d or f shell, its levels are less sure, since r²SCAN misplaces such a shell.", "The remaining notes are on the crystal's structure and ground state.", "r²SCAN binds monovalent Cu in oxides too weakly against divalent Cu and the metal, by about 0.1 eV for each Cu atom in our test against measurement. So it makes Cu₂O unstable against CuO and Cu, though the real one is stable.", "r²SCAN puts Cu's and Ag's filled d levels too high, so such a compound's gap is typically 0.8 to 1.5 eV too narrow, and can close."], "values": {"host_band_gap_eV": 2.64, "stable_charges": [1, 0, -1], "transition_levels": [{"charges": "+1/0", "above_valence_band_eV": 1.22, "below_conduction_band_eV": 1.42}, {"charges": "0/-1", "above_valence_band_eV": 2.39, "below_conduction_band_eV": 0.25}], "formation_energy_with_fermi_level_at_valence_band_top_eV": {"+1": -0.67, "0": 0.55, "-1": 2.94}, "formation_energy_with_fermi_level_in_mid_gap_eV": 0.55, "growth_for_these_energies": {"favours_the_defect": "most", "chemical_potentials_from_elements_at_0_K_eV": {"Fe": -1.91, "Mg": -4.92}, "in_equilibrium_with": ["the phases into which the crystal would decompose, in its place", "elemental Cu", "solid CuO from the Materials Project", "solid Mg₂V₂O₇ from the Materials Project", "solid Fe₂O₃ from the Materials Project", "solid Cu₂V₂O₇ from the Materials Project"]}, "unpaired_electrons": {"+1": 5, "0": 4, "-1": 3}, "capture_of_a_carrier": {"charge_before": 1, "captures": "electron", "zero_phonon_line_eV": 1.42, "relaxation_energy_eV": 0.33, "mean_phonon_energy_meV": 71, "huang_rhys_factor": null, "classical_barrier_to_nonradiative_capture_eV": null, "emission_peak_if_radiative_eV": 1.09, "emission_width_at_300_K_eV": 0.39}}, "structure": {"cell": {"a": 5.7, "b": 8.624, "c": 6.246}, "sites": [["Cu", "4c", 0, 0.3362, 0.25], ["Mg", "4a", 0, 0, 0], ["V", "4c", 0, 0.6436, 0.25], ["O", "8f", 0, 0.2412, 0.5299], ["O", "8g", 0.2479, 0.0231, 0.25]], "relaxed_in": "r²SCAN", "starting_structure": "a calculated one from the Materials Project"}, "ground_state": {"method": "r²SCAN", "program": "our DFT code", "energy_above_hull_meV_per_atom": 19, "magnetic_order": "none"}, "notes_on_the_results": {"notes": ["Aligned by the mean electrostatic potential, HSE06's valence-band top lies 0.94 eV below r²SCAN's, and its conduction-band bottom 0.35 eV above r²SCAN's, whose gap is 1.35 eV with the supercell's settings. Unless it is said below, a deep level stays put while those edges move, so its depth changes by that edge's shift.", "The formation energies and levels are from single points in our DFT code with r²SCAN, at the same k-point, on the structures that VASP relaxed: the perfect cell's and the defect's at charges of +1, 0 and −1. The elements' energies are our DFT code's too, as the chemical potentials are. The structures, the spins, the orbitals that decide which states count and the relaxation that follows a capture are VASP's. So are r²SCAN's own gap and band edges above, and the energy by which the perfect crystal traps a carrier, which therefore compares only roughly with the energies here. Any other structure's energy is VASP's, plus the two codes' difference at the nearest of those charges.", "At a charge of 0, with four unpaired electrons and 91% of the atoms' spin on one Fe, it has 6 O at 2.06 to 2.12 Å, where Mg had 6 O at 2.09 to 2.12 Å. At a charge of −1, with three unpaired electrons and 69% of the atoms' spin on one Fe, it has 6 O at 2.03 to 2.11 Å, where Mg had 6 O at 2.09 to 2.12 Å. At a charge of +1, with five unpaired electrons and 82% of the atoms' spin on one Fe, it has 6 O at 2.01 to 2.06 Å, where Mg had 6 O at 2.09 to 2.12 Å.", "These energies put the crystal 19 meV per atom above its competing phases of other formulas, which is within the functional's error, so it is taken as level with them, which narrows the chemical potentials' range or fixes them.", "At a charge of +1 the defect can capture an electron from the conduction-band bottom, which frees 1.42 eV. The atoms then move, by 0.8 amu^½ Å in mass-weighted distance, and give 0.33 eV to phonons, so the emission peaks at 1.09 eV. Of that relaxation, 0.20 eV is the correction for the cell's size, mostly for the ions' polarisation beyond it. The motion and its forces are only those within the cell. By the forces that set off that motion, the phonons' mean energy is 71 meV. That makes the band 0.36 eV wide at half its height in the cold, and 0.39 eV at 300 K. The classical barrier to capture and the Huang–Rhys factor are too sensitive to the small forces that were left on the initial structure to be given. Any error in HSE06's gap passes into these energies. Stiff modes rule the phonons' mean energy, so a Huang–Rhys factor made from it would be a lower bound. This isn't the light of a transition within Fe's own d or f shells, which wasn't calculated. The electron is taken from its band's edge, though by this method it first traps itself in this crystal, by 0.24 eV, which would lower the zero-phonon line by as much. In our tests in GaN, this method's emission peaks were 0.15 to 0.9 eV too low.", "O₂ is taken as no richer than at 1000 K and 1 bar, and all else is at 0 K. With the Fermi level less than 0.67 eV above the valence-band top its energy is below zero, so it would form until it had pushed the Fermi level back.", "The level (0/−1) lies inside r²SCAN's own conduction band, and would leave the gap if it moved with that edge to HSE06's. By this method, the last electron at a charge of −1 is bound hardly more deeply, if at all, than one that traps itself in the perfect crystal, which gains 0.24 eV with its self-interaction avoided. So it may belong or pass to the host, and that charge may not be stable. An electron that might trap itself beside it wasn't sought. Only the nearest neighbours are listed, so longer bonds may be left out. In such a compound of V, HSE06's gap may be too wide as well as too narrow, and the levels' depths err with it. The edges' error also passes into the formation energies of charged states, and of those with a shallow or localised carrier."]}, "run_times": {"this_property": ["Our DFT code, r²SCAN single point (14 atoms, 60 k-points): 9 s on 4 vCPUs (AMD EPYC).", "Our DFT code, HSE06 single point with band energies (14 atoms, 180 k-points, bands at 3 k-points): 1.7 min on 16 vCPUs (AMD EPYC).", "Our DFT code, r²SCAN single point with band energies (14 atoms, 180 k-points, bands at 4 k-points): 14 s on 4 vCPUs (AMD EPYC).", "Our DFT code, r²SCAN DFPT Γ-point phonons, permittivity and Born charges with their ground state (14 atoms, 128 k-points, further k-points of its own for the field's response): 36 s on 16 vCPUs (AMD EPYC).", "pydefect, finite-size charge corrections, 27 runs: 2 to 4 s each on 4 vCPUs (AMD EPYC), summing to 63 s.", "Our DFT code, r²SCAN single point, 4 runs (84 atoms, 1 k-point): from 25 s to 2.6 min (spin-polarised) on 4 vCPUs (Intel Xeon), summing to 6.5 min.", "Its runs, timed or not, include those on the perfect crystal, and any on an element, but not those behind its hull of competing phases."]}}